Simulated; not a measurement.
{"formula": "Ca2AgFeO3Se", "space_group": "P4/nmm", "property": "band gap and magnetic moments under pressure", "method": {"name": "r²SCAN, from cells of slightly less and more volume with the shape and atoms relaxed, at 0 K", "program": "dft", "known_error": "In our tests of r²SCAN on nine mostly stiff crystals without moments, the gap's dE/d ln V was on average 1.0 eV from the measured one and its dE/dP 7 meV per GPa, though a soft crystal's error per GPa can be many times that, and those tests say nothing of a magnet's slopes."}, "notes": ["The remaining notes are on the crystal's structure and ground state.", "r²SCAN can choose the wrong magnetic order, or give one to a crystal that really has none."], "caution": "The crystal's structure or ground state is in some doubt; see the notes after the results.", "values": {"gap_slope_with_pressure_meV_per_GPa": 44.1, "gap_slope_with_log_volume_eV": -4.26, "least_direct_gap_slope_with_log_volume_eV": -4.26, "log_moment_slope_with_log_volume": 0.16, "hydrostatic_bulk_modulus_GPa": 96.7}, "structure": {"origin_choice": 2, "cell": {"a": 3.877, "c": 16.014}, "sites": [["Ag", "2a", 0.75, 0.25, 0], ["Ca", "2c", 0.25, 0.25, 0.2136], ["Ca", "2c", 0.25, 0.25, 0.4191], ["Fe", "2c", 0.25, 0.25, 0.6747], ["O", "2c", 0.25, 0.25, 0.5577], ["O", "4f", 0.75, 0.25, 0.3053], ["Se", "2c", 0.25, 0.25, 0.8755]], "relaxed_in": "r²SCAN", "starting_structure": "a calculated one from the Open Quantum Materials Database"}, "ground_state": {"method": "r²SCAN", "program": "dft", "energy_above_hull_meV_per_atom": 26, "band_gap_eV": 1.55, "magnetic_order": "antiferromagnetic"}, "notes_on_the_results": {"notes": ["With 2% less and more volume (steps of 0.02 in ln V), and the shape and atoms relaxed, in the same magnetic order, the pressure changes by +2.02 and −1.85 GPa, which is a bulk modulus of 96.7 GPa. Each 1% of volume changes a by 0.27% and c by 0.45%.", "The r²SCAN gap changes by +83 meV when squeezed and by −87 meV when stretched, so dE/d ln V is −4.26 eV and dE/dP is 44.1 meV per GPa.", "The gap stays direct, so the least direct gap has nearly the same slope.", "The integral of the spin density's size, which is 0.55 μB per atom, changes by −0.33% when squeezed and by +0.31% when stretched, so d ln m/d ln V is 0.16.", "The remaining notes are on the crystal's structure and ground state.", "Without a U, the gap in r²SCAN of a compound with moments on an open d shell can be several times too narrow."]}, "run_times": {"this_property": ["r²SCAN relaxation in a fixed cell, 6 runs (32 atoms, 100 k-points, spin-polarised): from 60 s (2 steps) to 2.5 min (5 steps) on 16 vCPUs (AMD EPYC), summing to 9.0 min.", "r²SCAN single point with band energies, 3 runs (32 atoms, 100 k-points, bands at 32 k-points, spin-polarised): 53 to 65 s each on 16 vCPUs (AMD EPYC), summing to 2.9 min.", "Together these used 3.2 vCPU-hours."]}}